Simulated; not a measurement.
{"formula": "Fr2RbH3", "space_group": "I4/mmm", "property": "refractive index and optical absorption", "method": {"name": "r²SCAN+rVV10 by independent particles, moved to HSE06's gap, without excitons, local fields, phonons or spin–orbit coupling", "program": "dft", "known_error": "In our tests on 54 crystals with direct gaps over 1.2 eV, it missed the refractive index measured below the gap by 3% on average, while Abbe numbers were about a quarter too high, and absorption near the edge was often only half the measured."}, "notes": ["The onsets share the error of HSE06's gap. In our tests on 150 semiconductors to which it gave 1 to 4 eV, HSE06 missed the measured gap by 0.3 eV on average, and was up to about 1 eV too narrow in ionic ones.", "Coordinates of k are in the reciprocal axes of the conventional cell.", "The remaining notes are on the crystal's structure and ground state.", "Nearly all the compounds of Fr from which the hull is built are copies of like elements' compounds, so a missing competing phase is likelier than usual.", "The gap in r²SCAN+rVV10 is typically 20 to 30% too narrow, by our tests."], "values": {"refractive_index_at_long_wavelengths": 1.76, "electronic_permittivity": 3.09, "refractive_index_at_589_nm": 1.83, "refractive_index_at_589_nm_by_polarisation": {"across c": 1.84, "along c": 1.82}, "birefringence_at_long_wavelengths": 0.01, "birefringence_at_589_nm": 0.015, "abbe_number": 11, "onset_of_direct_absorption_at_1_per_μm_eV": 3.03, "onset_above_band_gap_eV": 0.0, "onset_of_direct_absorption_at_10_per_μm_eV": 3.65, "direct_absorption_at_589_nm_per_μm": 0, "efficiency_of_an_ideal_solar_cell_0.5_μm_thick_by_direct_absorption_percent": 4.2}, "structure": {"cell": {"a": 4.435, "c": 18.738}, "sites": [["Fr", "4e", 0, 0, 0.332], ["Rb", "2a", 0, 0, 0], ["H", "2b", 0, 0, 0.5], ["H", "4e", 0, 0, 0.1573]], "relaxed_in": "r²SCAN+rVV10", "starting_structure": "a guess, made by putting other elements into another crystal's structure, with its cell estimated from like compounds, by learned potentials and a fit to DFT's volumes"}, "ground_state": {"method": "r²SCAN+rVV10", "program": "dft", "energy_above_hull_meV_per_atom": 11, "magnetic_order": "none"}, "notes_on_the_results": {"notes": ["Every transition is moved up by 0.61 eV, which makes the least direct gap 3.02 eV, as in HSE06. That is also its band gap.", "The transition across r²SCAN+rVV10's least direct gap, at the zone-boundary point k = (0.5, 0, 0.5), is allowed: its Kane energy 2|p|²/m is 1.30 eV, as a mean over polarisations (1.4 across c and 1.0 along c).", "The polarisations' onsets lie close together: their spread, from where one reaches 1 per μm to where all do, is 0.01 eV.", "Up to 10 eV, the mean ε₂, smoothed by 0.1 eV, has peaks of 2.1 at 4.7 eV, 2.9 at 6.3 eV, 3.1 at 7.6 eV and 1.4 at 8.8 eV.", "Sunlight (AM1.5G) offers 1.7 mA/cm² above the band gap of 3.02 eV, of which a film 500 nm thick on a mirror, with no reflection at its front, absorbs 1.7. With only the radiative loss of a perfect absorber with that gap, a film's efficiency would be 4.2%."]}, "run_times": {"this_property": ["HSE06 single point with band energies (6 atoms, 75 k-points, bands at 1 k-point): 11 s on 16 vCPUs (Intel Xeon).", "r²SCAN+rVV10 single point with independent-particle optics, 2 runs (6 atoms, 100 k-points): 16 s (1 k-point for the optics, 13 empty bands) and 68 s (33 empty bands, k·p interpolation between the k-points) on 4 vCPUs (Intel Xeon).", "Together these used 8.5 vCPU-minutes."]}}